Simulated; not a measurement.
{"formula": "CsRbNbCl6", "space_group": "P-31c", "property": "Bader charges", "method": {"name": "r²SCAN+rVV10, with Bader's analysis of the density", "program": "our DFT code", "known_error": "In our tests on over 100 crystals, our DFT code's and VASP's mean charges of an element differed by 0.01 e in the median, and by about 0.3 e at most, in perchlorates, where our DFT code's match a calculation with all the electrons."}, "notes": ["A Bader charge is not an oxidation state: in a salt it's usually smaller, and in an alloy it also counts how the atoms share the space.", "Our own script averages the atoms' charges, and gives any maximum of the density on a bond between two like atoms of a non-metal or metalloid to those atoms.", "The remaining notes are on the crystal's structure and ground state.", "Without a U, the gap in r²SCAN+rVV10 of a compound with moments on an open d shell can be several times too narrow.", "r²SCAN+rVV10 can choose the wrong magnetic order, or give one to a crystal that really has none."], "caution": "The crystal's structure or ground state is in some doubt; see the notes after the results.", "values": {"mean_charges_e": {"Cs": 0.89, "Rb": 0.89, "Nb": 2.22, "Cl": -0.67}, "mean_basin_volumes_Å3": {"Cs": 38.4, "Rb": 29.4, "Nb": 12.1, "Cl": 34.2}}, "structure": {"cell": {"a": 7.922, "c": 11.498}, "sites": [["Cs", "2b", 0, 0, 0], ["Rb", "2c", "1/3", "2/3", 0.25], ["Nb", "2d", "2/3", "1/3", 0.25], ["Cl", "12i", 0.0806, 0.42, 0.628]], "relaxed_in": "r²SCAN+rVV10", "starting_structure": "a calculated one from the Alexandria database"}, "ground_state": {"method": "r²SCAN+rVV10", "program": "our DFT code", "energy_above_hull_meV_per_atom": 104, "magnetic_order": "ferromagnetic", "kind_of_order_is_decided_in_this_method": false}, "notes_on_the_results": {"notes": ["The basins leave out 9% of the cell, where the density is under 0.001 electrons per bohr³.", "The remaining notes are on the crystal's structure and ground state.", "The magnetic order is undecided, since the lowest states are too close to rank with confidence. The spins lie 7.3 Å or more apart and hardly couple, so they would be paramagnetic at all but the lowest temperatures.", "A distortion to a lower symmetry strains the crystal by up to 0.4% and shifts atoms by up to 0.05 Å, which is averaged out in the structure that is given."]}, "run_times": {"this_property": ["Our DFT code, r²SCAN+rVV10 single point with Bader charges (18 atoms, 60 k-points, spin-polarised): 71 s on 16 vCPUs (Intel Xeon)."]}}